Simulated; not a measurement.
{"formula": "CsBiMnCl6", "space_group": "P312", "property": "effective masses", "method": {"name": "r²SCAN+U+rVV10 without spin–orbit coupling or phonons, as the bare bands' conductivity masses, averaged over each edge's carriers at 300 K", "program": "The DFT code and BoltzTraP2 26.3.1"}, "notes": ["A carrier's mass is the harmonic mean over directions.", "The distance to the next band is the least at one k-point, among the states within 0.1 eV of the edge.", "A density-of-states mass is that of one band with both spins which would hold as many carriers.", "Spin–orbit coupling on its heavy atoms can change the masses markedly.", "The moments are held in their order, which a real crystal may have lost at 300 K. Another order, even of nearly the same energy, can halve or double a heavy mass.", "These masses can depend strongly on the U, and with the same U two codes differed by a quarter in one of our tests. Real carriers in such a crystal may hop as small polarons, which are left out.", "Coordinates of k are in the reciprocal axes of the conventional cell.", "The remaining notes are on the crystal's structure and ground state.", "In our tests on five chlorides and bromides, the gap in r²SCAN with a U was up to 1.5 eV too narrow.", "With spin–orbit coupling a gap in r²SCAN+U+rVV10 is usually too narrow, so it needn't be nearer the real one than the gap without.", "r²SCAN+U+rVV10 can choose the wrong magnetic order, or give one to a crystal that really has none."], "caution": "Some of these results are doubtful; see the notes after them.", "values": {"electron_mass_mₑ": 1.7, "electron_masses_by_direction_mₑ": {"in the ab plane": 1.4, "along c": 4.0}, "electron_density_of_states_mass_mₑ": 1.1, "effective_density_of_conduction_states_at_300_K_per_cm3": 3.1e+19, "conduction_bottom_at": "A", "distance_to_the_next_conduction_band_of_its_spin_eV": 0.22, "distance_to_the_conduction_bottom_of_the_other_spin_eV": 0.06, "hole_mass_mₑ": 14, "hole_masses_by_direction_mₑ": {"in the ab plane": 12, "along c": 19}, "hole_density_of_states_mass_mₑ": 9.9, "effective_density_of_valence_states_at_300_K_per_cm3": 7.8e+20, "valence_top_at": "near k = (0.67, −0.33, 0.18)", "distance_to_the_next_valence_band_of_its_spin_eV": 0.0, "distance_to_the_valence_top_of_the_other_spin_eV": 0.36}, "structure": {"cell": {"a": 6.84, "c": 7.598}, "sites": [["Cs", "1a", 0, 0, 0], ["Bi", "1d", "1/3", "2/3", 0.5], ["Mn", "1f", "2/3", "1/3", 0.5], ["Cl", "6l", 0.3822, 0.0188, 0.3017]], "relaxed_in": "r²SCAN+U+rVV10 (U = 1.7 eV on Mn)", "starting_structure": "a calculated one from the Alexandria database"}, "ground_state": {"method": "r²SCAN+U+rVV10", "program": "dft", "energy_above_hull_meV_per_atom": 38, "magnetic_order": "ferromagnetic", "kind_of_order_is_decided_in_this_method": false}, "notes_on_the_results": {"notes": ["The remaining notes are on the crystal's structure and ground state.", "The magnetic order is undecided, since the lowest states are too close to rank with confidence.", "The gap depends on the order: in r²SCAN+U+rVV10 and on the same k-points, another state, with opposed spins and no net moment, has a gap that is 0.06 eV wider."], "on_the_method": {"known_error": "We have no test on magnets or on bands as narrow as its holes', whose masses depend strongly on the functional and the U, and whose real carriers often hop as small polarons."}}, "run_times": {"this_property": ["r²SCAN+U+rVV10 single point with band energies, 6 runs (9 atoms, 192 k-points, spin-polarised): from 10 s (bands at 33 k-points) to 54 s (bands at 320 k-points) on 16 vCPUs (AMD EPYC), summing to 2.5 min.", "BoltzTraP2, band interpolation and Boltzmann transport (9 atoms, 10 bands, 206 irreducible k-points): 5 s on 4 vCPUs (AMD EPYC).", "Together these used 40 vCPU-minutes."]}}